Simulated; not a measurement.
{"formula": "SrCuAs2", "space_group": "I4/mmm", "property": "orbital make-up of the electronic states", "method": {"name": "r²SCAN, with Löwdin's projections of the states", "program": "our DFT code", "known_error": "In our tests on 61 crystals, our DFT code and VASP agreed within 0.05 eV on a centre and 1 point on a share nine times in ten, but another choice of orbitals often changes a share by 10 to 60% of itself, and typically moves a centre by 0.1 eV, or by 0.3 for an early metal's d and 0.7 for a metal's p."}, "notes": ["Our DFT code projects the states on free atoms' orbitals, made orthogonal by Löwdin's method, and our own script averages over energy, so counts and shares are approximate.", "A shell's centre is the mean energy of the middle 80% of its filled states, over all its element's atoms, and its marks are the means around their 10% and 90% points. Its count includes its share of the bonds, so a formally empty shell has one too.", "Energies are from the Fermi level, and states are counted down to −12 eV, or −17 for As 4s and As 4p. A shell may have gaps between its marks, so its centre is a mean and needn't be a level. Weight in a distant band can pull a mark far out, and the centre too.", "Densities of states are of both spins, and are converged to about 5%, except beside narrow peaks and in dips. Those at the Fermi level are averaged over about 0.1 eV, so beside a steep edge they take in its tail.", "The rest of the states lies in shells that aren't named, such as most elements' outer s, or in no orbital, as between the atoms. Most metals' empty p shells aren't projected on, so their neighbours' counts and shares take in part of that weight.", "The empty d shell of Sr is projected on for the shares, and not for the counts.", "The d shell of Sr is wide enough to take in part of the neighbours' states, so its weight at the Fermi level can be too high."], "structure": {"cell": {"a": 3.925, "c": 22.487}, "sites": [["Sr", "4e", 0, 0, 0.1174], ["Cu", "4d", 0, 0.5, 0.25], ["As", "4c", 0, 0.5, 0], ["As", "4e", 0, 0, 0.3151]], "relaxed_in": "r²SCAN", "starting_structure": "a calculated one from the Alexandria database"}, "values": {"filled_shells": {"Cu 3d": {"electrons_per_atom": 9.7, "centre_eV": -2.9, "lower_mark_eV": -4.1, "upper_mark_eV": -1.5}, "As 4s": {"electrons_per_atom": 1.8, "centre_eV": -10.59, "lower_mark_eV": -12.1, "upper_mark_eV": -5.8}, "As 4p": {"electrons_per_atom": 4.1, "centre_eV": -2.62, "lower_mark_eV": -5.3, "upper_mark_eV": -0.5}}, "states_at_the_fermi_level_per_eV_per_atom": 0.51, "mean_states_per_eV_per_atom_in_ranges_from_the_fermi_level": {"−1.5 to 0 eV": 0.7, "−0.3 to 0 eV": 0.65, "0 to 0.3 eV": 0.41, "0 to 1.5 eV": 0.23}, "shares_at_the_fermi_level_percent": {"As 4p": 62, "Cu 3d": 18, "Sr 4d": 12, "As 4s": 3, "the rest": 4}, "states_at_the_fermi_level_per_eV_per_atom_of_its_element": {"Sr 4d": 0.25, "Cu 3d": 0.38, "As 4s": 0.027, "As 4p": 0.64}}, "ground_state": {"method": "r²SCAN", "program": "our DFT code", "energy_above_hull_meV_per_atom": 67, "magnetic_order": "none"}, "notes_on_the_results": {"notes": ["Within 1.5 eV of the Fermi level the density of states, per eV and atom and averaged over about 0.1 eV, is highest (0.80) at −1.25 eV. It stays above half of that from −1.63 to +0.13 eV, which reaches beyond those 1.5 eV. Within 1.5 eV of the Fermi level it is lowest (0.077) at +1.35 eV.", "The remaining notes are on the crystal's structure and ground state.", "The crystal's relaxation began in space group Fmmm with 8 atoms in the primitive cell, and ended within 0.03 Å of the higher symmetry of space group I4/mmm.", "Another structure of this formula, one from Alexandria in space group Cmcm, lies 41 meV per atom below the crystal."]}, "run_times": {"this_property": ["Our DFT code, r²SCAN single point with density of states, 2 runs (8 atoms, 9×9×9 k-mesh, 17×17×17 k-mesh for the density of states): 34 to 51 s each on 16 vCPUs (Intel Xeon).", "Of these, the runs added for the analysis of the shells (methods run: r²SCAN) used 9.1 vCPU-minutes.", "Of these, the runs added for the analysis of the Fermi level (methods run: r²SCAN) used 14 vCPU-minutes.", "A calculation may also rest on runs that weren't added for it."]}}